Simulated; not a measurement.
{"formula": "YbIn2S4", "space_group": "Cccm", "property": "Bader charges", "method": {"name": "r²SCAN, with Bader's analysis of the density", "program": "our DFT code", "known_error": "In our tests on over 100 crystals, our DFT code's and VASP's mean charges of an element differed by 0.01 e in the median, and by about 0.3 e at most, in perchlorates, where our DFT code's match a calculation with all the electrons."}, "notes": ["A Bader charge is not an oxidation state: in a salt it's usually smaller, and in an alloy it also counts how the atoms share the space.", "Our own script averages the atoms' charges, and gives any maximum of the density on a bond between two like atoms of a non-metal or metalloid to those atoms.", "The values leave out spin–orbit coupling.", "The remaining notes are on the crystal's structure and ground state.", "r²SCAN binds trivalent Yb too weakly, by about 0.6 eV for each Yb atom beyond its usual error, and divalent YbCl₂ by 0.4, in our tests against measurement.", "r²SCAN puts ytterbium's filled 4f states too high, so the real gap may be much wider than r²SCAN's."], "structure": {"cell": {"a": 6.573, "b": 10.042, "c": 10.129}, "sites": [["Yb", "4a", 0, 0, 0.25], ["In", "8l", 0.0043, 0.2844, 0], ["S", "8k", 0.25, 0.25, 0.1848], ["S", "8l", 0.2092, 0.9322, 0]], "relaxed_in": "r²SCAN", "starting_structure": "a calculated one from the Materials Project"}, "values": {"mean_charges_e": {"Yb": 1.62, "In": 1.32, "S": -1.06}, "mean_basin_volumes_Å3": {"Yb": 17.2, "In": 17.4, "S": 28.4}}, "ground_state": {"method": "r²SCAN", "program": "our DFT code", "energy_above_hull_meV_per_atom": 66, "magnetic_order": "none"}, "run_times": {"this_property": ["Our DFT code, r²SCAN single point with Bader charges (14 atoms, 256 k-points): 16 s on 16 vCPUs (AMD EPYC)."]}}